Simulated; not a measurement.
{"formula": "Sr2FeAlO6", "space_group": "Fm-3m", "property": "relaxed structure and formation energy", "method": {"name": "r²SCAN+U (U = 2.5 eV on Fe)", "program": "dft", "known_error": "On oxides and halides with a U in our tests, it missed measured formation enthalpies by 0.03 eV per atom and volumes by 1% on average. Its competing phases and elements may have used any of our builds. Put on one zero, their energies agreed within 0.13 meV per atom in nine of ten, but about one magnetic run in fifty ended in another state."}, "notes": ["A learned potential took the relaxation's first steps, and DFT finished it. No distortion of lower symmetry was looked for, except any that an order of spins or orbitals brings, so the crystal may be unstable against one.", "The hull is built from a list of measured and predicted phases of these elements, in the same method. Most of those were relaxed by a learned potential and then loosely by DFT, which in a few left the potential's cell as it was.", "The energies of the metals with a U, and of O₂, F₂ and Cl₂, each have a shift that is fitted to measured formation enthalpies.", "The formation energy is relative to fcc Sr (ferromagnetic in r²SCAN, unlike the real metal; the moments lower that metal by about 8 meV per Sr atom), Fe's fitted energy, fcc Al and O₂'s fitted energy.", "Our list of phases has no other structure of this formula, so none was compared.", "r²SCAN+U can choose the wrong magnetic order, or give one to a crystal that really has none."], "caution": "Some of these results are doubtful; see the notes after them.", "structure": {"cell": {"a": 7.562}, "sites": [["Sr", "8c", 0.25, 0.25, 0.25], ["Fe", "4a", 0, 0, 0], ["Al", "4b", 0.5, 0.5, 0.5], ["O", "24e", 0.2474, 0, 0]], "relaxed_in": "r²SCAN+U (U = 2.5 eV on Fe)", "before_relaxation": {"source": "a calculated one from the Alexandria database", "space_group": "Fm-3m", "cell": {"a": 7.752}, "sites": [["Sr", "8c", 0.25, 0.25, 0.25], ["Fe", "4a", 0, 0, 0], ["Al", "4b", 0.5, 0.5, 0.5], ["O", "24e", 0.253, 0, 0]]}}, "values": {"formation_energy_eV_per_atom": -2.581, "energy_above_hull_meV_per_atom": 59, "band_gap_eV": 0.0, "states_at_fermi_level_per_eV_per_atom": 0.07, "unenhanced_sommerfeld_coefficient_mJ_per_K2_per_mol_of_atoms": 0.15, "density_g_per_cm3": 5.44, "volume_Å3_per_atom": 10.81, "magnetic_order": "antiferromagnetic", "kind_of_order_is_decided_in_this_method": true, "net_moment_μB_per_formula_unit": 0.0, "dimensions_of_bonding": 3, "is_polar": false, "nearest_neighbours_Å": {"Fe–O": 1.87, "Al–O": 1.91, "Sr–O": 2.67}, "neighbours": {"Sr": "12 O at 2.67 Å [SrO₁₂ cuboctahedron]", "Fe": "6 O at 1.87 Å [FeO₆ octahedron]", "Al": "6 O at 1.91 Å [AlO₆ octahedron]", "O": "1 Fe at 1.87 Å, 1 Al at 1.91 Å (Fe–O–Al 180°) and 4 Sr at 2.67 Å"}, "shortest_distances_of_other_pairs_Å": {"Sr–Fe": 3.27, "Sr–Al": 3.27, "Sr–Sr": 3.78, "Fe–Al": 3.78}, "lowest_mixture_of_other_formulas": [{"formula": "SrFeO3", "space_group": "Pm-3m", "share_of_atoms": 0.5, "formation_energy_eV_per_atom": -2.236, "structure_is_from": "the Materials Project"}, {"formula": "SrAl2O4", "space_group": "P2_1", "share_of_atoms": 0.35, "formation_energy_eV_per_atom": -3.408, "structure_is_from": "the Materials Project"}, {"formula": "SrO2", "space_group": "C2/c", "share_of_atoms": 0.15, "formation_energy_eV_per_atom": -2.196, "structure_is_from": "OQMD"}], "energy_above_that_mixture_meV_per_atom": 59}, "notes_on_the_results": {"notes": ["The states at the Fermi level are averaged over about 0.1 eV. Its bands overlap so little that this average may be what gives it most of them, so they and the Sommerfeld coefficient are only rough.", "Through its 12 O, Sr shares faces with 6 Sr, 4 Fe and 4 Al, and corners with 12 Sr. Through its 6 O, Fe shares faces with 8 Sr, and corners with 6 Al. Through its 6 O, Al shares faces with 8 Sr, and corners with 6 Fe.", "The SrO₂ in the mixture lies 9 meV per atom below a measured form, which is in space group I4/mmm (COD 1010114).", "Occupations of the d shells' natural orbitals, out of 1 for each spin, with U = 2.5 eV on Fe: Fe, majority 1.00, 0.99 × 2, 0.68 × 2 and minority 0.40 × 2, 0.25 × 2, 0.24.", "The electrons with a U may settle in several states, and this is the lowest that a search found in this cell.", "It has no gap, as the valence and conduction bands overlap, by at least 0.16 eV.", "The crystal comes out as a metal with its U, which suits insulators: a U favours moments, and an order of charges or orbitals that would open a gap can be missed."]}, "run_times": {"relaxation_and_ground_state": ["The learned potential PET-OMat, first guess at the structure, which DFT may not use (10 atoms): 11 s on 4 vCPUs (AMD EPYC).", "r²SCAN+U single point, 26 runs (spin-polarised): from 9 s (10 atoms, 5×5×5 k-mesh) to 30 s (20 atoms, 108 k-points, light settings) on 4 vCPUs, summing to 7.4 min.", "r²SCAN+U single point, 3 runs (spin-polarised): from 12 s (20 atoms, 512 k-points) to 77 s (40 atoms, 128 k-points, light settings) on 16 vCPUs, summing to 1.7 min.", "r²SCAN+U search for the lowest filling of the orbitals, 2 runs (spin-polarised, light settings): 13 s (20 atoms, 18 k-points) and 52 s (10 atoms, 3×3×3 k-mesh) on 4 vCPUs (Intel Xeon).", "r²SCAN+U relaxation, 3 runs (spin-polarised): from 6 s (20 atoms, 108 k-points, 5 steps) to 13 s (10 atoms, 7×7×7 k-mesh, 8 steps) on 16 vCPUs, summing to 28 s.", "r²SCAN+U single point (10 atoms, 6×6×6 k-mesh, light settings): 4 s on 4 vCPUs (Intel Xeon).", "r²SCAN+U single point with band energies, 3 runs (20 atoms, 512 k-points, spin-polarised): from 8 s (bands at 14 k-points) to 1.9 min (bands at 333 k-points) on 16 vCPUs, summing to 2.3 min.", "Together these used 1.8 vCPU-hours."]}}